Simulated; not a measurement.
{"formula": "W3Ru3Ir2", "space_group": "Pmmm", "property": "Mössbauer parameters", "of": {"nucleus": "193Ir"}, "method": {"name": "r²SCAN", "program": "dft", "known_error": "These runs use's own PAW data, which differ from the ground state's."}, "notes": ["Spin–orbit coupling is left out, which can move the gradients at and beside W and Ir. In our tests it moved some heavy elements' by next to nothing, and Bi's in Bi₂Se₃ by over half."], "values": {"sites": {"Ir": {"isomer_shift_mm_per_s": 1.12, "quadrupole_splitting_mm_per_s": 0.13, "Vzz_1e21_V_per_m2": 0.85, "asymmetry": 0.36, "Vzz_axis": "along c"}}}, "structure": {"cell": {"a": 3.847, "b": 3.88, "c": 7.773}, "sites": [["W", "1a", 0, 0, 0], ["W", "2r", 0, 0.5, 0.2562], ["Ru", "1c", 0, 0, 0.5], ["Ru", "1f", 0.5, 0.5, 0], ["Ru", "1h", 0.5, 0.5, 0.5], ["Ir", "2s", 0.5, 0, 0.2533]], "relaxed_in": "r²SCAN", "starting_structure": "a calculated one from the Alexandria database"}, "ground_state": {"method": "r²SCAN", "program": "dft", "energy_above_hull_meV_per_atom": 81, "magnetic_order": "none"}, "notes_on_the_results": {"notes": ["The parameters are for atoms at rest. Velocities are for the γ ray of 73 keV. The splitting has the sign of eQVzz, for the ground level's tabulated quadrupole moment Q of +751 mb (Stone, IAEA, INDC(NDS)-0833, 2021).", "At Ir, a coarser mesh of k-points changes the quadrupole splitting by 0.03 mm/s.", "By Löwdin's projections in the DFT code, Ir's d orbitals hold 7.85 electrons, and dxy + dx²−y² − (dxz + dyz)/2 − dz² is 0.00, with z along the axis of Vzz. These counts move charge from anions to cations, so they compare only between sites with like neighbours, and to about 0.03 electron. A positive imbalance makes Vzz more positive, but uneven p orbitals, which aren't counted, often outweigh it.", "The isomer shift is against Ir metal, from the density at the nucleus by a straight line that is fitted to the measured shifts of 7 sites. So few sites make the known error itself unsure, and five of them are complex ions, which we calculated in salts of our own choice."]}, "run_times": {"this_property": ["r²SCAN single point with electric field gradients (8 atoms, 3,468 k-points): 98 s on 4 vCPUs (Intel Xeon).", "r²SCAN single point with electric field gradients on a coarser k-mesh as a check (8 atoms, 1,568 k-points): 74 s on 4 vCPUs (Intel Xeon).", "r²SCAN single point (8 atoms, 800 k-points): 37 s on 4 vCPUs (Intel Xeon).", "Together these used 14 vCPU-minutes."]}}